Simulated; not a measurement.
{"formula": "Li2AgThCl8", "space_group": "P-1", "property": "magnetic ground state among collinear orders", "method": {"name": "r²SCAN+rVV10", "program": "dft", "known_error": "On insulators without a U in our tests, it told rightly whether a magnet has a net moment or is an antiferromagnet in 124 of 135, missed measured ordered moments by 0.4 μB on average, and gave an order to 9 of 22 that really have none. Its competing phases and elements may have used any of our builds. Put on one zero, their energies agreed within 0.13 meV per atom in nine of ten, but about one magnetic run in fifty ended in another state."}, "notes": ["The moments are spins alone, and a site's is that within a sphere whose radius is about 0.4 of its atom's shortest bond.", "A label such as Cl1 counts that element's sites, in the structure's order.", "The values with spin–orbit coupling rest on a further run, with no atom moved and the spins started along c. All the others leave it out.", "Without a U, the gap in r²SCAN+rVV10 of a compound with moments on an open d shell can be several times too narrow."], "caution": "Some of these results are doubtful; see the notes after them.", "values": {"magnetic_order": "antiferromagnetic", "kind_of_order_is_decided_in_this_method": true, "net_moment_μB_per_formula_unit": 0.0, "site_moments_μB": {"Ag": [0.36, -0.36], "Cl1": [0.09, -0.09], "Cl4": [0.12, -0.12]}, "with_spin_orbit": {"sizes_of_spin_moments_μB": {"Ag": 0.36}}, "without_it_on_the_same_k_points": {"sizes_of_spin_moments_μB": {"Ag": 0.36}}, "list_of_orders": [{"order": "the ground state's order (spins opposed in all of the Ag–Ag pairs at 6.05 Å, none at 6.28 Å and all at 7.70 Å)", "energy_meV_per_magnetic_atom": -19.8}, {"order": "spins opposed in none of the Ag–Ag pairs at 6.05 Å, all at 6.28 Å and all at 7.70 Å", "energy_meV_per_magnetic_atom": -19.7}, {"order": "spins opposed in all of the Ag–Ag pairs at 6.05 Å, none at 6.28 Å and none at 7.70 Å", "energy_meV_per_magnetic_atom": -19.5}, {"order": "spins opposed in none of the Ag–Ag pairs at 6.05 Å, all at 6.28 Å and none at 7.70 Å", "energy_meV_per_magnetic_atom": -19.5}, {"order": "parallel spins", "energy_meV_per_magnetic_atom": 0}]}, "structure": {"cell": {"a": 6.054, "b": 6.279, "c": 7.701, "alpha": 87.94, "beta": 88.17, "gamma": 85.14}, "sites": [["Li", "2i", 0.4934, 0.4888, 0.2317], ["Ag", "1a", 0, 0, 0], ["Th", "1b", 0, 0, 0.5], ["Cl", "2i", 0.2299, 0.1624, 0.7588], ["Cl", "2i", 0.2644, 0.1727, 0.2605], ["Cl", "2i", 0.2703, 0.6435, 0.5041], ["Cl", "2i", 0.2582, 0.672, 0.0023]], "relaxed_in": "r²SCAN+rVV10", "starting_structure": "a calculated one from the Alexandria database"}, "ground_state": {"method": "r²SCAN+rVV10", "program": "dft", "energy_above_hull_meV_per_atom": 77}, "notes_on_the_results": {"notes": ["By their coarse meshes of k-points, the list's energies can be several meV off.", "The crystal's relaxation moved far from the starting structure.", "Started from a learned potential's guess instead, DFT relaxes the crystal into another form, with space group P-1 and 25.30 Å³ per atom, which is 4 meV per atom lower. That form is antiferromagnetic, with moments of up to 0.39 μB within atomic spheres.", "Spins are opposed in all of the Ag–Ag pairs at 6.05 Å and in none at 6.28 Å. The spins form alternating (101) layers, 4.8 Å apart. With its spins parallel, the net moment is 1.00 μB per formula unit, which counts the spin outside the spheres too.", "This is the lowest state found from 13 collinear starts. The list's distances and energies, per Ag, are from rougher runs with fewer k-points, on the structure relaxed from parallel spins. With the full k-points, and relaxed only where that promised a gain, this state lies 20 meV per Ag below parallel spins. Relaxing this order promised next to no gain, so its structure is the one to which the parallel start relaxed. The list leaves out further states, from −0.8 up."]}}